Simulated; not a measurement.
{"formula": "HfTiZn2In", "space_group": "Amm2", "property": "barrier to an atom's migration", "of": {"atom": "Zn", "mechanism": "interstitial", "path": "the easiest"}, "method": {"name": "r²SCAN in a supercell, on paths from nudged elastic bands in the learned potential PET-MAD", "program": "The DFT code, with UPET 0.3.1 and ASE 3.30 for the paths", "known_error": "For self-interstitials in our tests, plain r²SCAN was within 0.06 eV of the measured barrier in four pure metals, and 0.8 eV above it in platinum."}, "notes": ["The barrier is the least energy, above the lowest form of one isolated interstitial, at which the hops that were found join into an endless path. The energy to make the interstitial, its binding to other defects, and zero-point motion are left out.", "The supercell has 45 atoms and repeats every 9.2 Å, with the crystal's lattice held. The interstitial is neutral, since the crystal is a metal.", "The potential's own figures, the hops' lengths and the size corrections come from structures that the learned potential PET-MAD relaxed and DFT didn't. The potential was trained on r²SCAN.", "Each energy has its own size correction, for the strain between the defect and its periodic copies, which the potential finds in a cell of 270 atoms.", "An element's sites are numbered in the order in which the structure lists them.", "The search follows a limited number of forms and hops, and can miss a lower path.", "Fixed settings of the search for hops, unless a run says otherwise: BFGS relaxes the defect's forms to 0.015 eV/Å or for 150 steps, whichever comes first. Each hop is first relaxed halfway along, in up to 5 of the roomiest ways past the atoms in between. Only hops that may bear on a barrier, and a few more, get a band, by one of those ways. Another way gets one only if its middle lies below that band's top, so a lower way can be missed. A band starts with 5 to 9 images between its ends, and has springs of 1 eV/Å² and the improved tangent. FIRE moves it to 0.3 eV/Å or for 25 steps, and then, with its top image climbing and looser limits for the others, to 0.04 eV/Å or for 80 steps. A band that passes a resting place is split there. A top image that hasn't settled is then moved on its own, by BFGS. A hop is given up if its ends relax to other places, if over 0.12 eV/Å is left on its top image, or if an atom jumps over 2.2 Å between images. In a larger cell BFGS relaxes each form and saddle to 0.01 eV/Å or for 110 steps, with a saddle kept from moving along its unstable mode, or along its band if none is found. It counts as lost there if its fastest atom's distance to one of its 4 nearest neighbours changes by over 0.3 Å. Any band still running 120 minutes into the search is stopped, and so is any relaxation at 180 minutes.", "Fixed settings of the denser bands in PET-MAD: up to 12 hops that still have no saddle, and may decide the easiest path or the barrier that was asked for, get such bands from two starts, and keep the lower. Those have 7 to 35 images between their ends, whatever number the run has set, and springs of 5 eV/Å². FIRE moves them whole for up to 250 steps, and only then do their top images climb, by BFGS. They are given up 220 minutes into the search, and in this potential the search's other two limits on time are 180 minutes longer than usual.", "Fixed settings of DFT's correction of a hop: it takes up to 10 quasi-Newton steps, which start from the potential's force constants and move no atom over 0.2 Å. They end once the next is predicted to change the energy by under 0.02 eV, or 0.06 after the last that is allowed, and that change is added. A saddle whose first forces reach 0.15 eV/Å (rms) is also tested by a step off it, if any step is left.", "The values leave out spin–orbit coupling."], "structure": {"cell": {"a": 3.079, "b": 4.237, "c": 13.39}, "sites": [["Hf", "2a", 0, 0, 0], ["Ti", "2a", 0, 0, 0.2414], ["Zn", "2b", 0.5, 0, 0.4143], ["Zn", "2b", 0.5, 0, 0.8206], ["In", "2b", 0.5, 0, 0.6233]], "relaxed_in": "r²SCAN", "starting_structure": "a calculated one from the Open Quantum Materials Database"}, "values": {"barrier_eV": 0.02, "path_crosses_the_crystal": "along a", "hops_calculated_in_DFT": [{"between": "form B and form A", "length_Å": 1.11, "direction": "along a", "saddle_above_the_lowest_form_eV": 0.02}], "energy_above_the_lowest_form_eV": {"form B": 0.0, "form A": 0.02}, "size_correction_in_the_barrier_eV": 0.0, "by_the_learned_potential_alone": {"barrier_eV": 0.02, "energies_along_the_limiting_hop_without_size_correction_eV": [0.03, 0.02, 0.01, 0.0, 0.0, 0.0, 0.0]}}, "ground_state": {"method": "r²SCAN", "program": "dft", "energy_above_hull_meV_per_atom": 33, "magnetic_order": "none"}, "notes_on_the_results": {"notes": ["As the potential relaxes it, without DFT, the interstitial can rest in several forms. Form A is at (0.00, 0.00, 0.82), with 2 Zn at 2.24 Å, 2 Ti at 2.58 Å and 1 Hf at 2.60 Å. Form B, which is 0.02 eV higher, is a pair of Zn atoms 2.21 Å apart, in place of one on a site of Zn2. Form C, which is 0.25 eV higher, is at (0.00, 0.50, 0.88), with 4 Zn at 2.25 to 2.63 Å and 1 Ti at 2.38 Å. Form D, which is 0.19 eV higher, is at (0.00, 0.25, 0.75), with 4 Zn at 2.43 to 2.82 Å, 1 Ti at 2.46 Å and 2 In at 2.68 Å (1 atom of Ti has moved 1.5 Å).", "The limiting hop runs uphill nearly all the way, so the barrier is the interstitial's own energy at its upper end, from which it has next to no barrier against falling back.", "In the potential the limiting hop only rises, with no saddle, so its top is the interstitial at its upper end.", "On the potential's interstitial and saddle, r²SCAN found forces of 0.10 eV/Å (rms). Relaxing them in r²SCAN moved atoms by up to 0.04 Å. That took 1 step for the interstitial and 1 step for the saddle.", "Of 40 candidate hops, the potential has a finished band for 24. The search dropped 13 of the 40 beforehand, for lying over about 5 eV halfway or for sliding to another resting place. With no correction for the cell's size, it has the limiting hop's top at 0.03 eV. The lowest hops that this calculation left to the potential are one from form A to form D, of 1.44 Å, with its top at 0.34 eV; one from form C to form C, in which 2 atoms move together, by 1.61 and 1.61 Å, at 0.35 eV; one from form B to form C, in which 2 atoms move together, by 2.29 and 1.10 Å, at 0.67 eV. Those with no finished band include one from form C to form C, in which 2 atoms move, by 4.64 and 1.61 Å, whose roughly relaxed middle lies at 0.34 eV.", "By the potential alone, on structures that it relaxed and with its size corrections, joining hops into one network in the ab plane takes 0.65 eV more than its own easiest path. The search sought no hop to a further resting place, which the potential alone puts 0.23 eV above the lowest form in the cell of 45 atoms. That is below the potential's own top for that network's highest hop, so a path by way of it might be lower.", "Joining hops into one network in all three directions takes 1.76 eV, by a calculation that rests partly on structures which only the potential relaxed.", "In the supercell the potential has 0.03 eV for the saddle that limits its own easiest path, and on the same structures, with no atom moved, a second potential, PET-OMat, has 0.00 eV."]}, "run_times": {"this_property": ["The learned potential PET-MAD, relaxations and nudged elastic bands for an interstitial's hops, then single points of the smaller cell in PET-OMat (46 atoms, at least 24 paths, minima and saddles relaxed again with 271 atoms): 61 min on 16 vCPUs (AMD EPYC).", "The learned potential PET-MAD, finite-difference Hessian to precondition DFT's steps, 3 runs (46 atoms): 43 to 45 s each on 4 vCPUs (AMD EPYC), summing to 2.2 min.", "r²SCAN single point, 6 runs (46 atoms, 105 k-points): 44 s to 2.0 min each on 16 vCPUs, summing to 8.8 min.", "Together these used 19 vCPU-hours."]}}